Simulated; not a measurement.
{"material": "amorphous As₄₃Se₅₇", "family": "infrared chalcogenide glasses", "design": {"base": "Se", "second": "As", "second_percent": 43, "third": null, "third_percent": 0, "fourth": null, "fourth_percent": 0}, "nominal_atomic_percent": {"As": 43.0, "Se": 57.0}, "method": "One cell of this glass, which learned potentials quenched from the melt and DFT then relaxed. One cell's values scatter about the glass's. The melts were cooled under a load, which was chosen to bring six trial glasses near their measured densities. So fast a quench leaves more disorder than a real glass has, and the composition may really crystallise or unmix. VASP then calculated the cells in r²SCAN+rVV10 at one k-point, without spin. A cell counts as relaxed if no force is over 0.15 eV/Å. A learned potential proposes how the ions follow a strain or a field, and directions in which it slides are pinned. That can leave one cell's modulus a fifth too high. The moduli are Voigt's averages, an upper bound. Neighbours are counted within 0.4 Å of the sum of their covalent radii but not across four-membered rings, and their means are over the atoms. The mean bond length averages each kind of bond's median. The formation energy is from the elements' crystals and molecules, whose runs had their own cutoff and k-meshes, with no correction. The electrons' responses are plain r²SCAN's. The spectrum is of independent electrons on a finer mesh, with the empty bands raised by HSE06's shift. Tauc's line is fitted where α is 100,000 to 400,000 per cm. The index is at 1550 nm, from that spectrum alone. The index leaves out the defects' absorption, below the Tauc gap or under 0.25 eV in r²SCAN. A nearly gapless cell's index can be a fifth from the others'.", "check_against_measurements": {"summary": "Against measurements on chalcogenide films and glasses, this method's mean error, and its root-mean-square error in a change, were: density 3% low and 4% (32 cases, and 1 with no value); Young's modulus 14% low and 20% (32 cases); index 7% high and 11% (18 cases); dielectric constant κ 4% high and 24% (8 cases, and 2 with no value); Tauc gap 22% low and 29% (27 cases). Over amorphous materials of all sorts, they were 1% high and 2% for 50 bond lengths, and 1% high and 13% for 53 coordination numbers. Between like materials the Tauc gap did no better than predicting no change. There were too few cases to judge dielectric constant κ. No formation energy or thermal conductivity was compared.", "properties": {"density": {"bar": "met", "least_change_taken_as_resolved": "10%"}, "Young's modulus": {"bar": "missed, with an error in a change of 20%, against a bar of 13% and 44% for predicting no change", "least_change_taken_as_resolved": "22%"}, "refractive index": {"bar": "missed, with an error in a change of 11%, against a bar of 3.5% and 22% for predicting no change", "least_change_taken_as_resolved": "13%"}, "mean bond length": {"bar": "missed, with an error in a change of 2.7% among films, against a bar of 2% and 22% for predicting no change", "least_change_taken_as_resolved": "4%"}, "mean coordination number": {"bar": "missed, with an error in a change of 13% (15% among films), against a bar of 10% and 69% for predicting no change", "least_change_taken_as_resolved": "17%"}}, "failed": {"Tauc gap, between like materials": "an error in a change of 29%, against a bar of 9% and 24% for predicting no change"}}, "atoms_in_the_cell": {"As": 42, "Se": 56}, "density_g_per_cm3": 4.416, "youngs_modulus_gpa": 14.582, "mean_coordination": 2.449, "mean_bond_length_angstrom": 2.433, "formation_energy_ev_per_atom": -0.022, "bulk_modulus_gpa": 13.556, "shear_modulus_gpa": 5.52, "failures": [], "structure_from_the_learned_potential": {"cubic_cell_side_angstrom": 14.16, "positions_angstrom": {"As": [[2.021, 6.802, 8.611], [5.693, 7.242, 2.919], [8.013, 6.08, 0.535], [9.737, 7.728, 5.754], [9.453, 0.074, 7.546], [4.484, 12.76, 4.172], [9.014, 1.666, 10.168], [11.512, 8.257, 8.897], [5.317, 12.1, 7.403], [0.336, 12.208, 3.982], [9.343, 0.257, 2.144], [14.045, 5.517, 11.749], [3.283, 9.924, 11.982], [11.602, 6.493, 0.886], [2.587, 8.147, 1.39], [7.892, 12.215, 0.073], [3.46, 3.575, 8.299], [11.622, 3.51, 10.425], [0.167, 1.816, 4.227], [13.564, 5.034, 1.329], [8.264, 2.224, 5.238], [13.709, 8.8, 2.993], [0.941, 12.872, 12.694], [7.261, 9.175, 7.33], [5.734, 10.207, 12.575], [7.08, 3.251, 12.83], [2.496, 8.13, 4.796], [13.506, 10.637, 11.294], [3.788, 1.981, 2.994], [5.346, 6.114, 6.793], [12.291, 0.098, 6.018], [11.418, 3.583, 5.912], [8.837, 9.522, 13.272], [2.916, 5.472, 6.708], [4.658, 3.891, 4.437], [2.338, 13.974, 8.321], [8.335, 12.296, 10.792], [11.169, 9.875, 0.108], [11.725, 12.414, 11.402], [3.953, 0.297, 12.612], [4.084, 7.814, 9.559], [3.765, 3.828, 13.152]], "Se": [[10.448, 2.075, 12.038], [13.385, 0.003, 11.553], [0.17, 3.19, 12.352], [2.094, 4.764, 9.874], [5.041, 8.49, 6.577], [8.433, 7.092, 7.717], [2.311, 6.326, 3.288], [5.591, 5.963, 9.204], [9.332, 10.086, 10.98], [5.554, 11.673, 0.333], [2.339, 10.392, 14.05], [6.548, 12.86, 5.488], [3.201, 0.528, 4.811], [6.727, 1.86, 10.885], [12.899, 3.069, 0.027], [6.301, 4.865, 2.993], [3.266, 7.481, 11.833], [0.197, 8.718, 5.301], [1.618, 2.984, 2.662], [9.337, 4.398, 5.019], [6.074, 2.744, 6.046], [3.445, 2.277, 11.317], [11.715, 0.272, 8.38], [12.322, 3.094, 3.696], [11.709, 7.452, 3.139], [2.622, 13.055, 10.943], [13.529, 9.626, 9.142], [5.338, 2.338, 0.132], [3.402, 11.565, 5.966], [2.075, 0.358, 14.129], [8.49, 12.136, 2.397], [0.652, 6.284, 13.881], [11.297, 9.271, 6.765], [13.839, 12.483, 6.311], [11.631, 5.61, 11.68], [10.196, 13.184, 5.437], [5.624, 5.113, 12.323], [4.669, 0.149, 8.309], [1.547, 1.984, 7.946], [8.236, 0.487, 14.154], [5.96, 11.817, 10.785], [7.959, 7.835, 2.211], [12.474, 5.996, 8.438], [4.788, 7.439, 0.693], [9.532, 3.813, 9.198], [9.939, 4.851, 1.284], [12.638, 8.88, 12.662], [3.079, 9.776, 3.1], [8.665, 12.087, 8.395], [13.496, 14.121, 2.89], [11.445, 12.203, 13.801], [7.583, 1.675, 2.991], [12.626, 10.972, 3.074], [8.787, 7.2, 12.692], [8.175, 9.479, 5.124], [12.668, 5.654, 6.11]]}}, "structure_relaxed_by_dft": {"cubic_cell_side_angstrom": 14.171, "positions_angstrom": {"As": [[1.966, 6.857, 8.685], [5.704, 7.197, 3.0], [8.032, 6.062, 0.669], [9.548, 7.782, 5.622], [9.414, 0.034, 7.621], [4.423, 12.765, 4.227], [9.124, 1.653, 10.15], [11.517, 8.419, 8.686], [5.337, 12.183, 7.425], [0.285, 12.268, 3.985], [9.403, 0.275, 2.245], [14.108, 5.529, 11.879], [3.331, 9.858, 12.063], [11.593, 6.483, 0.888], [2.689, 8.233, 1.37], [7.98, 12.207, 0.114], [3.333, 3.582, 8.304], [11.703, 3.565, 10.465], [0.157, 1.914, 4.169], [13.583, 5.128, 1.46], [8.271, 2.29, 5.27], [13.649, 8.877, 3.002], [0.89, 12.923, 12.616], [7.158, 9.232, 7.422], [5.796, 10.106, 12.678], [7.122, 3.092, 12.872], [2.471, 8.096, 4.8], [13.549, 10.767, 11.04], [3.77, 1.953, 3.035], [5.279, 6.108, 6.876], [12.307, 0.194, 6.033], [11.387, 3.633, 5.902], [9.12, 9.497, 13.428], [2.824, 5.537, 6.754], [4.572, 3.897, 4.445], [2.309, 13.998, 8.26], [8.201, 12.139, 10.784], [11.6, 9.63, 14.084], [11.703, 12.468, 11.416], [3.972, 0.212, 12.436], [4.096, 7.758, 9.673], [3.801, 3.635, 13.269]], "Se": [[10.533, 2.09, 12.036], [13.308, 0.114, 11.664], [0.311, 3.222, 12.577], [1.95, 4.776, 9.887], [4.924, 8.49, 6.689], [8.416, 7.182, 7.692], [2.389, 6.341, 3.228], [5.507, 5.84, 9.286], [9.419, 10.05, 11.092], [5.591, 11.845, 0.189], [2.361, 10.456, 14.089], [6.53, 12.918, 5.475], [3.126, 0.548, 4.85], [6.837, 1.742, 10.871], [12.944, 3.129, 0.149], [5.987, 4.763, 2.739], [3.324, 7.414, 11.946], [0.181, 8.694, 5.304], [1.618, 2.917, 2.5], [9.303, 4.472, 5.044], [6.071, 2.796, 6.043], [3.485, 2.278, 11.272], [11.688, 0.308, 8.398], [12.286, 3.161, 3.663], [11.609, 7.59, 3.105], [2.525, 13.035, 10.788], [13.498, 9.859, 8.823], [5.418, 2.025, 0.074], [3.386, 11.582, 6.057], [2.142, 0.318, 14.037], [8.487, 12.189, 2.472], [0.634, 6.399, 14.004], [11.317, 9.23, 6.489], [13.833, 12.565, 6.321], [11.68, 5.579, 11.829], [10.206, 13.3, 5.458], [5.634, 4.973, 12.499], [4.643, 0.215, 8.306], [1.44, 1.983, 7.92], [8.45, 0.449, 0.013], [5.933, 11.37, 10.624], [8.018, 7.739, 2.41], [12.514, 6.107, 8.399], [4.979, 7.67, 0.773], [9.628, 3.847, 9.227], [9.988, 4.814, 1.336], [12.626, 8.826, 12.059], [3.035, 9.816, 3.147], [8.7, 11.992, 8.401], [13.425, 0.021, 2.93], [11.78, 12.005, 13.797], [7.631, 1.723, 3.015], [12.54, 11.026, 3.175], [8.752, 7.186, 12.823], [8.022, 9.626, 5.186], [12.699, 5.673, 6.101]]}}, "run_times": ["melt and quench on a learned NEP in LAMMPS, and an anneal on PET-MAD-S 1.6, 6 runs (98 to 102 atoms): 964 to 1,169 s each on 4 vCPUs (AMD EPYC).", "r²SCAN+rVV10 relaxation in VASP, 6 runs (98 to 102 atoms): 335 to 1,030 s each on 16 vCPUs (AMD EPYC).", "r²SCAN response to a field in VASP, 3 runs (98 to 102 atoms): 1,243 to 3,345 s each on 16 vCPUs (AMD EPYC, Intel Xeon).", "r²SCAN+rVV10 elastic constants in VASP, 6 runs (98 to 102 atoms): 790 to 1,430 s each on 16 vCPUs (AMD EPYC).", "HSE06 levels in VASP, 4 runs (98 to 102 atoms): 122 to 321 s each on 16 vCPUs (AMD EPYC, Intel Xeon).", "r²SCAN optical spectrum in VASP, 4 runs (98 to 102 atoms): 360 to 776 s each on 16 vCPUs (AMD EPYC, Intel Xeon).", "r²SCAN+rVV10 force constants in VASP, 2 runs (102 atoms): 478 to 684 s each on 16 vCPUs (AMD EPYC).", "r²SCAN response to a field in VASP, with no result: 205 s on 16 vCPUs (AMD EPYC)."]}